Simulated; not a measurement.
{"formula": "BiCdSe2I", "space_group": "C2/m", "property": "electronic permittivity and Born charges", "method": {"name": "HSE06 perturbation theory, with the ions held, on the structure from r²SCAN+rVV10", "program": "dft", "known_error": "In our tests of HSE06 on 19 crystals without moments, the electronic permittivity was typically 2% from the measured one, and at worst 35% too low."}, "notes": ["The indices and the reflectance, at normal incidence, hold well below the gap and above the vibrations, and the polarisability is by Clausius and Mossotti's relation. A single permittivity is a mean over directions, and the single index and the reflectance follow from the mean electronic permittivity. The principal indices are listed lowest first, and the birefringence is their spread.", "Tensors have x along a and y in the plane of a and b, and a Born tensor is that of the atom at its site's listed position, with a row for each direction of the field. An element's sites are numbered in the structure's order.", "The structure's stability wasn't tested in HSE06.", "The values leave out spin–orbit coupling.", "The remaining notes are on the crystal's structure and ground state.", "Without spin–orbit coupling, the gap in r²SCAN+rVV10 of a compound of Pb, Bi or Po can be far wider than the real one, as it is in PbTe and Bi₂Te₃.", "With spin–orbit coupling a gap in r²SCAN+rVV10 is usually too narrow, so it needn't be nearer the real one than the gap without."], "caution": "Some of these results are doubtful; see the notes after them.", "values": {"electronic_permittivity": 9.09, "refractive_index": 3.01, "principal_refractive_indices": [2.787, 2.971, 3.265], "birefringence": 0.478, "reflectance_below_the_gap": 0.252, "electronic_polarisability_Å3_per_formula_unit": 25.4, "electronic_permittivity_tensor": [[8.43, 0, 0.51], [0, 10.7, 0], [0.51, 0, 8.17]], "born_charges_e": [{"site": "Bi", "mean": 4.28, "tensor": [[3.15, 0, 0.44], [0, 6.44, 0], [0.54, 0, 3.25]]}, {"site": "Cd1", "mean": 3.16, "tensor": [[4.36, 0, -0.73], [0, 3.44, 0], [-0.45, 0, 1.68]]}, {"site": "Cd2", "mean": 3.28, "tensor": [[3.06, 0, 0.96], [0, 2.91, 0], [0.02, 0, 3.86]]}, {"site": "Se1", "mean": -2.72, "tensor": [[-2.19, 0, -0.4], [0, -3.89, 0], [-0.6, 0, -2.08]]}, {"site": "Se2", "mean": -2.83, "tensor": [[-2.88, 0, -0.54], [0, -3.72, 0], [-0.31, 0, -1.88]]}, {"site": "I", "mean": -1.95, "tensor": [[-1.78, 0, 0.38], [0, -2.0, 0], [0.58, 0, -2.06]]}]}, "structure": {"cell": {"a": 13.636, "b": 4.193, "c": 10.19, "beta": 91.44}, "sites": [["Bi", "4i", 0.2846, 0, 0.1874], ["Cd", "2a", 0, 0, 0], ["Cd", "2c", 0, 0, 0.5], ["Se", "4i", 0.0795, 0, 0.7582], ["Se", "4i", 0.3578, 0, 0.9419], ["I", "4i", 0.3602, 0, 0.5754]], "relaxed_in": "r²SCAN+rVV10", "starting_structure": "a calculated one from the Materials Project"}, "ground_state": {"method": "r²SCAN+rVV10", "program": "dft", "energy_above_hull_meV_per_atom": 3, "magnetic_order": "none"}, "notes_on_the_results": {"notes": ["Those differ slightly, which adds to the error of any difference between the runs, and can by itself fail a check.", "The field's first k-mesh was too coarse, so HSE06's response is from a finer one."]}, "run_times": {"this_property": ["HSE06 single point (10 atoms, 25 k-points): 15 s on 16 vCPUs (AMD EPYC).", "HSE06 DFPT permittivity and Born charges with their ground state (10 atoms, 25 k-points): 9.4 min on 32 vCPUs (AMD EPYC).", "r²SCAN DFPT permittivity and Born charges with their ground state (10 atoms, 25 k-points): 59 s on 16 vCPUs (AMD EPYC).", "r²SCAN DFPT permittivity and Born charges with their ground state (10 atoms, 60 k-points, further k-points of its own for the field's response): 86 s on 16 vCPUs (AMD EPYC).", "HSE06 DFPT permittivity and Born charges with their ground state (10 atoms, 81 k-points, further k-points of its own for the field's response): 3.6 min on 32 vCPUs (AMD EPYC).", "Together these used 7.6 vCPU-hours."]}}